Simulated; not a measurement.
{"formula": "ScInTeO6", "space_group": "P312", "property": "band gap under pressure", "method": {"name": "r²SCAN, from cells of slightly less and more volume with the shape and atoms relaxed, at 0 K", "program": "dft", "known_error": "In our tests of r²SCAN on nine mostly stiff crystals without moments, the gap's dE/d ln V was on average 1.0 eV from the measured one and its dE/dP 7 meV per GPa, though a soft crystal's error per GPa can be many times that."}, "notes": ["The slopes leave out spin–orbit coupling, which can change them.", "The remaining notes are on the crystal's structure and ground state.", "The gap in r²SCAN is typically 20 to 30% too narrow, by our tests."], "values": {"gap_slope_with_pressure_meV_per_GPa": 38.2, "gap_slope_with_log_volume_eV": -6.07, "least_direct_gap_slope_with_log_volume_eV": -5.13, "hydrostatic_bulk_modulus_GPa": 159}, "structure": {"cell": {"a": 5.256, "c": 4.543}, "sites": [["Sc", "1a", 0, 0, 0], ["In", "1d", "1/3", "2/3", 0.5], ["Te", "1f", "2/3", "1/3", 0.5], ["O", "6l", 0.3569, 0.031, 0.7371]], "relaxed_in": "r²SCAN", "starting_structure": "a calculated one from the Alexandria database"}, "ground_state": {"method": "r²SCAN", "program": "dft", "energy_above_hull_meV_per_atom": 92, "band_gap_eV": 3.38, "band_gap_with_spin_orbit_eV": 3.39, "magnetic_order": "none"}, "notes_on_the_results": {"notes": ["With 2% less and more volume (steps of 0.02 in ln V), and the shape and atoms relaxed, the pressure changes by +3.32 and −3.03 GPa, which is a bulk modulus of 159 GPa. Each 1% of volume changes a by 0.22% and c by 0.56%.", "The r²SCAN gap changes by +123 meV when squeezed and by −120 meV when stretched, so dE/d ln V is −6.07 eV and dE/dP is 38.2 meV per GPa.", "The least direct gap changes by +104 meV when squeezed and by −101 meV when stretched, so its dE/d ln V is −5.13 eV and its dE/dP is 32.3 meV per GPa."]}, "run_times": {"this_property": ["r²SCAN relaxation in a fixed cell, 5 runs (9 atoms, 392 k-points): from 7 s (1 step) to 12 s (3 steps) on 16 vCPUs (Intel Xeon), summing to 48 s.", "r²SCAN single point with band energies, 3 runs (9 atoms, 96 k-points, bands at 50 k-points): 9 to 13 s each on 4 vCPUs (Intel Xeon), summing to 35 s.", "Together these used 15 vCPU-minutes."]}}